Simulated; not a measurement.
{"formula": "CaCu2GaF8", "space_group": "C2/m", "property": "magnetocrystalline anisotropy and orbital moments", "method": {"name": "r²SCAN with spin–orbit coupling, by second variation with a local stand-in for r²SCAN's exchange–correlation kernel in the spins' response", "program": "dft", "known_error": "On 20 ferromagnetic metals in our tests, given their measured structures and orders, it had the measured easy direction for 15 and the anisotropy constant within a factor of two for 10, but another order can reverse its sign."}, "notes": ["These values belong to the calculated collinear order, which may well not be the real one, and another order would have others.", "The finest k-mesh has 2,048 points, with 92 empty bands and a smearing of 0.1 eV.", "The remaining notes are on the crystal's structure and ground state.", "r²SCAN+U can choose the wrong magnetic order, or give one to a crystal that really has none."], "caution": "The crystal's structure or ground state is in some doubt; see the notes after the results.", "structure": {"cell": {"a": 6.861, "b": 6.773, "c": 6.601, "beta": 94.68}, "sites": [["Ca", "2a", 0, 0, 0], ["Cu", "4i", 0.4838, 0, 0.743], ["Ga", "2c", 0, 0, 0.5], ["F", "4i", 0.2777, 0, 0.5145], ["F", "4i", 0.3194, 0, 0.0241], ["F", "8j", 0.0049, 0.1896, 0.7129]], "relaxed_in": "r²SCAN+U (U = 3 eV on Cu)", "starting_structure": "a calculated one from the Alexandria database"}, "values": {"anisotropy_constant_MJ_per_m3": null}, "ground_state": {"method": "r²SCAN+U", "program": "dft", "energy_above_hull_meV_per_atom": 87, "magnetic_order": "ferromagnetic", "kind_of_order_is_decided_in_this_method": false}, "notes_on_the_results": {"notes": ["None of the figures below is given as a value, since it is an oxide or a halide that comes out as a metal, which is often false and then spoils the anisotropy.", "Spin–orbit coupling is added to the collinear state by second variation. In r²SCAN the spin moments within atomic spheres are Cu 0.43 μB. This calculation leaves out the U, so its moments and gap differ from the ground state's. The net spin moment gives μ₀M = 0.08 T.", "The easiest direction comes out as [0.94 0 1]. Spins along b cost 0.348 meV per magnetic atom more, and along [1 0 −1], the hardest, 0.755. The barrier between the first two is K = 0.73 MJ/m³, to within about 0.01 from the k-points and their smearing.", "Orbital moments within atomic spheres, in second variation, with the spins along [0.94 0 1] and then along b, and positive where parallel to the atom's spin: Cu 0.012 and 0.057 μB.", "The remaining notes are on the crystal's structure and ground state.", "The lowest calculated mixture of competing phases rests on the fitted energy of Cu, with which that metal's compounds are usually off by 0.1 eV for each of its atoms, and seldom by over 0.3. Alloys and other metal-rich compounds of Cu are left out in r²SCAN+U, and one of them might lower the mixture.", "The magnetic order is undecided, since the lowest states are too close to rank with confidence.", "The ground state's Fermi level lies about 0.2 eV above a gap of about 1.7 eV, with 1 electron between them for every 12 atoms, and about 0.2 eV below a gap of about 1.6 eV, with 1 hole between them for every 12 atoms.", "The crystal comes out as a metal with its U, which suits insulators: a U favours moments, and an order of charges or orbitals that would open a gap can be missed."]}, "run_times": {"this_property": ["r²SCAN single point with force-theorem magnetic anisotropy, 2 runs (12 atoms, 256 k-points, spin-polarised): 56 s and 2.6 min (2,048-point k-mesh for the non-self-consistent bands) on 16 vCPUs (AMD EPYC).", "pymatgen, Ewald sums of magnetic dipoles: 1 s on 4 vCPUs (AMD EPYC).", "Together these used 56 vCPU-minutes."]}}